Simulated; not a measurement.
{"formula": "NiGa2TeO6", "space_group": "C2/c", "property": "altermagnetism and spin splitting", "method": {"name": "r²SCAN+U (U = 2.4 eV on Ni)", "program": "dft", "known_error": "Its classing of a given order agreed with a second analysis for all 137 antiferromagnets in our tests, so it is as sure as the calculated order and structure."}, "notes": ["These values belong to the calculated collinear order, which may well not be the real one, and another order would have others.", "In the calculated order, spins are opposed in half of the Ni–Ni pairs at 3.14 Å. The real crystal's pattern can be another.", "The values leave out spin–orbit coupling.", "The remaining notes are on the crystal's structure and ground state.", "In our tests on oxides of divalent Mn or Ni, the gap in r²SCAN with a U was mostly too narrow, by up to 1.8 eV.", "r²SCAN+U can choose the wrong magnetic order, or give one to a crystal that really has none."], "structure": {"cell": {"a": 10.397, "b": 8.547, "c": 5.471, "beta": 102.75}, "sites": [["Ni", "4e", 0, 0.0897, 0.25], ["Ga", "8f", 0.2136, 0.4002, 0.2669], ["Te", "4e", 0, 0.7159, 0.25], ["O", "8f", 0.0991, 0.1067, 0.638], ["O", "8f", 0.1169, 0.2355, 0.1027], ["O", "8f", 0.1661, 0.4288, 0.5644]], "relaxed_in": "r²SCAN+U (U = 2.4 eV on Ni)", "starting_structure": "a calculated one from the Alexandria database"}, "values": {"is_altermagnet": false, "largest_spin_moment_within_a_sphere_μB": 1.7}, "ground_state": {"method": "r²SCAN+U", "program": "dft", "energy_above_hull_meV_per_atom": 57, "magnetic_order": "antiferromagnetic"}, "notes_on_the_results": {"notes": ["It isn't an altermagnet, since a translation takes one spin's atoms to the other's, which makes the two spins' bands the same at every k-point. None of the orders that were searched is one."]}}